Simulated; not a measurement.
{"formula": "Li2NpSnSe4", "space_group": "P2/m", "property": "Mössbauer parameters", "of": {"nucleus": "237Np"}, "method": {"name": "r²SCAN", "program": "dft", "known_error": "In our tests its isomer shifts missed 6 measured ones by 6 mm/s on average, of a range of 92."}, "notes": ["The parameters are for atoms at rest. They are calculated with harder PAW data than usual. Velocities are for the γ ray of 59.54 keV. The coupling is eQVzz, for the ground level's tabulated quadrupole moment Q of +3886 mb (Stone, IAEA, INDC(NDS)-0833, 2021).", "The isomer shift is against NpAl₂, from the density at the nucleus by a straight line that is fitted to the measured shifts of 6 sites. So few sites, of which only one is in a metal, make the known error itself unsure. The one of Np(VI) was missed by 16 mm/s when it was left out of the fit. We haven't compared this nucleus's calculated couplings with measured ones.", "Spin–orbit coupling is left out, which can move the gradients at and beside Np and Sn. In our tests it moved some heavy elements' by next to nothing, and Bi's in Bi₂Se₃ by over half.", "The gradients are those of the magnetic state, whose order, uneven filling of the orbitals or slight distortion can give a site a gradient or an asymmetry that the structure's symmetry forbids.", "The remaining notes are on the crystal's structure and ground state.", "A partly filled 5f shell has several states in r²SCAN, and a calculation can end in one that is up to 0.1 eV per atom above the lowest, with another gap and another ranking of the magnetic orders.", "The ground state's moments on neptunium are the spins alone, without the orbital moments that spin–orbit coupling brings. The real moments on neptunium, and their order, may be quite different, or they may vanish.", "r²SCAN puts the filled 5f levels of neptunium too high and the empty ones too low, so the real gap may be much wider than r²SCAN's.", "r²SCAN can choose the wrong magnetic order, or give one to a crystal that really has none."], "structure": {"cell": {"a": 6.828, "b": 4.127, "c": 7.324, "beta": 110.44}, "sites": [["Li", "1a", 0, 0, 0], ["Li", "1f", 0, 0.5, 0.5], ["Np", "1e", 0.5, 0.5, 0], ["Sn", "1g", 0.5, 0, 0.5], ["Se", "2m", 0.2477, 0, 0.7551], ["Se", "2n", 0.2492, 0.5, 0.2306]], "relaxed_in": "r²SCAN", "starting_structure": "a calculated one from the Alexandria database"}, "values": {"sites": {"Np": {"isomer_shift_mm_per_s": 3, "quadrupole_coupling_mm_per_s": null}}}, "ground_state": {"method": "r²SCAN", "program": "dft", "energy_above_hull_meV_per_atom": 47, "magnetic_order": "antiferromagnetic"}, "notes_on_the_results": {"notes": ["At Np the calculation gives a quadrupole coupling eQVzz of −15.93 mm/s, from Vzz = −8.14 at 23° to its shortest bond (to Se) and η = 0.66, with Vzz in 10²¹ V/m².", "No quadrupole coupling is given as a value, since the f shell may be partly filled, and this calculation can't be relied on for which of its orbitals are filled.", "No hyperfine field is given, since at Np it usually comes mostly from the 5f electrons' orbital moment, which needs spin–orbit coupling."]}, "run_times": {"this_property": ["r²SCAN single point with electric field gradients (16 atoms, 96 k-points, spin-polarised, 800 eV cutoff): 5.0 min on 16 vCPUs (AMD EPYC)."]}}